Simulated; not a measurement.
{"formula": "MnC12N4H8Se2Cl2", "space_group": "P-1", "property": "band gap and magnetic moments under pressure", "method": {"name": "r²SCAN+rVV10, from cells of slightly less and more volume with the shape and atoms relaxed, at 0 K", "program": "dft", "known_error": "In our tests of r²SCAN on nine mostly stiff crystals without moments, the gap's dE/d ln V was on average 1.0 eV from the measured one and its dE/dP 7 meV per GPa, though a soft crystal's error per GPa can be many times that, and those tests say nothing of a magnet's slopes."}, "notes": ["Its molecules, chains or layers are only weakly bound to one another, so the modulus, and any slope per GPa, is rough.", "The remaining notes are on the crystal's structure and ground state.", "Without a U, the gap in r²SCAN+rVV10 of a compound with moments on an open d shell can be several times too narrow.", "r²SCAN+rVV10 can choose the wrong magnetic order, or give one to a crystal that really has none."], "caution": "Some of these results are doubtful; see the notes after them.", "values": {"gap_slope_with_pressure_meV_per_GPa": -45.4, "gap_slope_with_log_volume_eV": 0.73, "least_direct_gap_slope_with_log_volume_eV": 0.58, "log_moment_slope_with_log_volume": 0.03, "hydrostatic_bulk_modulus_GPa": 16.2}, "structure": {"cell": {"a": 3.693, "b": 9.228, "c": 10.59, "alpha": 79.65, "beta": 82.22, "gamma": 82.74}, "sites": [["Mn", "1a", 0, 0, 0], ["C", "2i", 0.0635, 0.5066, 0.6842], ["C", "2i", 0.0593, 0.3545, 0.1363], ["C", "2i", 0.0739, 0.4803, 0.1858], ["C", "2i", 0.0934, 0.7675, 0.7821], ["C", "2i", 0.2078, 0.6217, 0.6015], ["C", "2i", 0.2217, 0.7556, 0.6482], ["N", "2i", 0.1335, 0.8967, 0.8161], ["N", "2i", 0.3535, 0.8744, 0.5759], ["H", "2i", 0.0519, 0.4023, 0.652], ["H", "2i", 0.1672, 0.3452, 0.0377], ["H", "2i", 0.195, 0.5737, 0.1255], ["H", "2i", 0.3136, 0.6145, 0.502], ["Se", "2i", 0.3326, 0.0133, 0.6742], ["Cl", "2i", 0.4911, 0.1687, 0.8959]], "relaxed_in": "r²SCAN+rVV10", "starting_structure": "a measured one from the Crystallography Open Database"}, "ground_state": {"method": "r²SCAN+rVV10", "program": "dft", "energy_above_hull_meV_per_atom": 302, "band_gap_eV": 1.49, "magnetic_order": "antiferromagnetic"}, "notes_on_the_results": {"notes": ["With 2% less and more volume (steps of 0.02 in ln V), and the shape and atoms relaxed, in the same magnetic order, the pressure changes by +0.35 and −0.29 GPa, which is a bulk modulus of 16.2 GPa. Each 1% of volume changes a by 0.31%, b by 0.35% and c by 0.28%, and the angles too.", "The r²SCAN+rVV10 gap changes by −17 meV when squeezed and by +12 meV when stretched, so dE/d ln V is 0.73 eV and dE/dP is −45.4 meV per GPa.", "The least direct gap changes by −11 meV when squeezed and by +12 meV when stretched, so its dE/d ln V is 0.58 eV and its dE/dP is −36.1 meV per GPa.", "The integral of the spin density's size, which is 0.17 μB per atom, changes by −0.06% when squeezed and by +0.06% when stretched, so d ln m/d ln V is 0.03.", "A slope of under 1 eV in the volume is within the method's error, so even its sign is unsure."]}, "run_times": {"this_property": ["r²SCAN+rVV10 relaxation in a fixed cell, 11 runs (58 atoms, 60 k-points, spin-polarised): from 67 s (3 steps) to 2.3 min (7 steps) on 16 vCPUs (AMD EPYC), summing to 19 min.", "r²SCAN+rVV10 single point with band energies, 3 runs (58 atoms, 60 k-points, spin-polarised): from 58 s (bands at 40 k-points) to 86 s (bands at 68 k-points) on 16 vCPUs (AMD EPYC), summing to 3.6 min.", "Together these used 6.1 vCPU-hours."]}}